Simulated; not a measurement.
{"formula": "Ca2Pd6SiB", "space_group": "R-3m", "property": "optical response and colour of a metal", "method": {"name": "r²SCAN", "program": "our DFT code", "known_error": "In our tests on 21 metals, its reflectance near 633 nm missed the measured one by 4 percentage points in the median, but by 19 to 28 in copper, TiN and AuAl₂, and in an earlier test by 38 in VN."}, "notes": ["The spectrum is that of independent particles, without local fields or spin–orbit coupling. The free electrons' damping isn't calculated, but taken as 0.1 eV. The transitions between bands are smeared by 0.1 eV, and their lifetimes, which would smooth peaks and dips, are left out.", "A reflectance is a flat surface's at normal incidence, and the colour is that of its mirror reflection in daylight. They and ε are means over polarisations. The film is free-standing and has that mean ε, and the sunlight is AM1.5G. The sphere is far smaller than the wavelength, and a value for a range is a mean over photon energy. The dip is the lowest clear local minimum from 390 to 750 nm, and its place is only rough.", "The lowest plasmon is taken as the first energy at which ε₁ rises through zero with an ε₂ under 2, or under 5 if that zero is sharp. The strongest peak of energy loss can lie far higher. Over 8 eV ε₁ often grazes zero, so the plasmon can be many eV wide, and another zero could have counted. Its energy hasn't been tested against measurement."], "structure": {"cell": {"a": 5.76, "c": 17.983}, "sites": [["Ca", "6c", 0, 0, 0.2802], ["Pd", "18h", 0.1585, 0.8415, 0.1034], ["Si", "3a", 0, 0, 0], ["B", "3b", 0, 0, 0.5]], "relaxed_in": "r²SCAN", "starting_structure": "a calculated one from the Alexandria database"}, "values": {"unscreened_plasma_energy_of_free_electrons_eV": 3.78, "least_unscreened_plasma_energy_over_polarisations_eV": 3.19, "polarisation_of_plasmon_and_onset": "along c", "lowest_plasmon_eV": 8.1, "interband_onset_eV": null, "reflectance_percent": {"450 nm": 50, "550 nm": 57, "633 nm": 50, "650 nm": 48}, "permittivity_at_633_nm": {"ε1": 2.5, "ε2": 19}, "dip_in_reflectance": {"wavelength_nm": 700, "reflectance_percent": 45}, "interband_ε2": {"0.5 eV": 72, "0.75 eV": 42, "1 eV": 27, "1.25 eV": 19, "1.5 eV": 12, "2 eV": 19, "3 eV": 8.8, "5 eV": 4.9}, "colour_CIELAB": {"L*": 79, "a*": -5, "b*": 4, "C*": 6}, "sunlight_absorbed_by_an_opaque_piece_percent": 42, "daylight_through_a_10_nm_film_percent": 27, "width_of_hyperbolic_range_eV": 0.0, "absorption_of_a_small_sphere_in_water_um2_per_um3": {"400 to 700 nm": 21, "700 to 1350 nm": 8.2}, "mean_interband_ε2_from_800_to_2500_nm": 31}, "ground_state": {"method": "r²SCAN", "program": "our DFT code", "energy_above_hull_meV_per_atom": 55, "magnetic_order": "none"}, "repeats": [{"of": "a metal's optical spectrum", "report": ["Where the record gives no value, any figure that this repeat has for it isn't a value either.", "Optical spectrum by independent particles, in VASP with r²SCAN, on the structure that r²SCAN relaxed in our DFT code, without local fields or spin–orbit coupling. It takes from our DFT code what the highest bands add to ε₁. The free electrons' damping isn't calculated, but taken as 0.1 eV. VASP smears the transitions by 0.25 eV, against 0.1 in our DFT code, so more of the lowest ones' absorption can show at 0.5 eV.", "The free electrons' plasma energy is 3.69 eV (3.0 across c and 4.8 along c). The plasmon is given for light polarised along c, where the crystal conducts best. That polarisation's ε₁ first rises through zero at 1.70 eV, but with an ε₂ of 10 that is too damped to count as a plasmon. The lowest zero that is sharp, or has little loss, is the plasmon at 11.06 eV.", "The transitions between bands give a mean ε₂ of 67 at 0.5 eV, 27 at 1 eV, 17 at 2 eV, 9.0 at 3 eV and 4.8 at 5 eV. For light polarised along c, their ε₂ is already over 1 at 0.3 eV, the lowest energy that is looked at, so no onset is given. A clear window, in which it stays under 1 just above the plasmon, is looked for only where the plasmon lies under 5 eV.", "At 633 nm (1.96 eV) the mean ε is 0.76 + 17i, which carries no surface plasmon at this wavelength, so that the quality −ε₁/ε₂ counts as 0, and a flat surface reflects 50%, as a mean over polarisations. By axis, ε is −0.07 + 20i across c and 2.4 + 13i along c. By axis it reflects 53% across c and 43% along c, a contrast of 10 points.", "It reflects 50% at 450 nm, 54% at 550 nm and 49% at 650 nm, with a dip to 48% at 713 nm. In daylight that is a lightness L* of 78, with a* = −3 (red is positive and green negative) and b* = 2 (yellow is positive and blue negative), for a chroma of 4.", "An opaque piece absorbs 43% of sunlight (AM1.5G), and a free film 10 nm thick, with its ε averaged over directions, would pass 28% of daylight.", "A sphere of it in water, far smaller than the wavelength, has a cross-section for absorption, in μm² for each μm³, of 21 from 400 to 700 nm and 7.8 from 700 to 1350 nm, as means over photon energy. It has no strong, clear peak between 0.5 and 5 eV, but rises to 72 by 5 eV. The sphere's plasmon needs ε₁ near −3.5 and a small ε₂.", "From 800 to 2500 nm the transitions between bands give a mean ε₂ of 31. Within that range their ε₂ is 67 at 0.5 eV, 43 at 0.75 eV, 27 at 1 eV, 19 at 1.25 eV and 15 at 1.5 eV.", "From 7.29 eV to 8 eV, the highest that is looked at, ε₁ is negative for one polarisation and positive for another, and that is the widest of several such stretches. But to count as hyperbolic it has to be larger in size than ε₂ in both, and no such range is 0.05 eV wide. Within that stretch it comes nearest at 7.50 eV, where ε is 0.73 + 4.4i across c and −0.68 + 4.1i along c.", "These values are from the mean of the spectra on several k-meshes, whose plasma energies are 3.7, 3.7 and 3.7 eV."]}], "notes_on_the_results": {"notes": ["The free electrons' plasma energy is 3.78 eV (3.2 across c and 4.7 along c). The plasmon is given for light polarised along c, where the crystal conducts best. That polarisation's ε₁ first rises through zero at 1.62 eV, but with an ε₂ of 9.3 that is too damped to count as a plasmon. The lowest zero that is sharp, or has little loss, is the plasmon at 8.10 eV.", "Up to 8 eV, the mean ε₂ of the transitions between bands has a local peak of 20 at 2.0 eV. For light polarised along c, the ε₂ of the transitions between bands is already over 1 at 0.3 eV, the lowest energy that is looked at, so no onset is given. A clear window, in which it stays under 1 just above the plasmon, is looked for only where the plasmon lies under 5 eV.", "At 633 nm, by axis, ε is 2.3 + 22i across c and 3.0 + 13i along c. Depending on the polarisation, it reflects 54% across c and 43% along c, a contrast of 10 points by the unrounded values.", "Between 0.5 and 5 eV, a small sphere of it in water absorbs with its most prominent peak at 1.52 eV, where its cross-section for each volume is 14 μm² per μm³ and ε is −2.5 + 8.1i for the polarisation that absorbs most. By 5 eV that cross-section has risen further, to 73. The sphere's plasmon needs ε₁ near −3.5 and a small ε₂.", "From 7.35 eV to 8 eV, the highest that is looked at, ε₁ is negative for one polarisation and positive for another, and that is the widest of several such stretches. But to count as hyperbolic it has to be larger in size than ε₂ in both, and no such range is 0.05 eV wide. Within that stretch it comes nearest at 7.99 eV, where ε is 0.65 + 3.5i across c and −0.44 + 2.4i along c."]}, "run_times": {"this_property": ["Our DFT code, r²SCAN single point with independent-particle optics (10 atoms, 432 k-points, 161 bands, k·p interpolation between the k-points): 3.6 min on 4 vCPUs (Intel Xeon)."]}}